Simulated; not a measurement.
{"series": "Wet etching by water, with 4 further water molecules: SiF₃ bound to N", "what_changes": "the group that leaves", "about": "These values are gathered from the members' own records, and the series may have further members that aren't given here. A pair of members is compared in the methods that have both. The methods disagree on it if two put it in opposite orders, each by more than any stated margin, and it's otherwise too close to tell if one is within that margin. Signs are counted likewise. A percentage is null where the mean size is within the margin. Agreement between methods doesn't show that they're right.", "quantities": [{"quantity": "the free-energy barrier at 25 °C, in kJ/mol, as the largest rise from the separate reactants, their complex or an intermediate", "methods_and_checks": ["Each cluster is a free molecule, whose name gives the bond that breaks after a dash, or as atoms 1 and 2 of its SMILES, and one step's rate isn't a film's etch rate. The functionals' values are def2-TZVPD single points by PySCF 2.15.1, in SMD water unless another continuum is named, on B3LYP-D4's structures, which a learned potential proposed, and with B3LYP-D4's vibrations. Any CCSD(T) is Psi4 1.11's DLPNO, with MP2's correction to the basis limit and ωB97M-V's solvation. The separate reactants are the cluster alone, and the etchant with its waters, each at 1 mol/L but for water, which is pure. Every method's barrier is along the path whose top is the lowest found by ωB97M-V, though it may start from a minimum beside that path, and every method's highest free energy is on that same path, which needn't be the lowest by the other methods. These calculations missed their check against measurements. ωB97M-V's barriers are 13 kJ/mol (17%) off on average for molecules in water, and order 49 of 53 clearly different pairs rightly, but its differences are about as far off as the measured ones are large. Against films' etch rates it's 27 kJ/mol (30%) off for Si, Ge and their compounds, and 44 (54%) too low for metals' oxides. It orders only 24 of 35 clear pairs of films rightly, and wrongly makes nitride faster than silica in dilute HF, and Ge slower than Si in H₂O₂."], "members": [{"member": "SiF₃–NHSiH₃", "note": "Associative. Its record lists a doubt.", "ωB97M-V": 23.1, "PBE0-D3(BJ)": 27.1, "r²SCAN-D4": 20.7, "LC-ωPBE-D3(BJ)": 26.7, "CCSD(T)": 30.5, "ωB97M-V in C-PCM": 31.0}, {"member": "SiF₃–N(SiH₃)₂", "note": "Associative.", "ωB97M-V": 31.8, "PBE0-D3(BJ)": 34.1, "r²SCAN-D4": 30.7, "LC-ωPBE-D3(BJ)": 33.7, "ωB97M-V in C-PCM": 41.7}], "agreement": {"margin": 4.0, "all methods": {"on_each_member's_sign": {"agree": 2, "disagree": 0}, "on_each_pair's_order": {"agree": 1, "disagree": 0}}, "PBE0-D3(BJ) against ωB97M-V": {"on_each_member's_sign": {"agree": 2, "disagree": 0}, "on_each_pair's_order": {"agree": 1, "disagree": 0}, "mean_difference": 3.15, "mean_absolute_difference_as_percent_of_the_mean_size": 11.5, "mean_absolute_difference_in_changes_between_members_as_percent_of_their_mean_size": 19.5}, "r²SCAN-D4 against ωB97M-V": {"on_each_member's_sign": {"agree": 2, "disagree": 0}, "on_each_pair's_order": {"agree": 1, "disagree": 0}, "mean_difference": -1.75, "mean_absolute_difference_as_percent_of_the_mean_size": 6.4, "mean_absolute_difference_in_changes_between_members_as_percent_of_their_mean_size": 14.9}, "LC-ωPBE-D3(BJ) against ωB97M-V": {"on_each_member's_sign": {"agree": 2, "disagree": 0}, "on_each_pair's_order": {"agree": 1, "disagree": 0}, "mean_difference": 2.75, "mean_absolute_difference_as_percent_of_the_mean_size": 10.0, "mean_absolute_difference_in_changes_between_members_as_percent_of_their_mean_size": 19.5}, "ωB97M-V in C-PCM against ωB97M-V": {"on_each_member's_sign": {"agree": 2, "disagree": 0}, "on_each_pair's_order": {"agree": 1, "disagree": 0}, "mean_difference": 8.9, "mean_absolute_difference_as_percent_of_the_mean_size": 32.4, "mean_absolute_difference_in_changes_between_members_as_percent_of_their_mean_size": 23.0}}}, {"quantity": "the path's highest free energy above the separate reactants at 25 °C, in kJ/mol", "methods_and_checks": ["Each cluster is a free molecule, whose name gives the bond that breaks after a dash, or as atoms 1 and 2 of its SMILES, and one step's rate isn't a film's etch rate. The functionals' values are def2-TZVPD single points by PySCF 2.15.1, in SMD water unless another continuum is named, on B3LYP-D4's structures, which a learned potential proposed, and with B3LYP-D4's vibrations. Any CCSD(T) is Psi4 1.11's DLPNO, with MP2's correction to the basis limit and ωB97M-V's solvation. The separate reactants are the cluster alone, and the etchant with its waters, each at 1 mol/L but for water, which is pure. Every method's barrier is along the path whose top is the lowest found by ωB97M-V, though it may start from a minimum beside that path, and every method's highest free energy is on that same path, which needn't be the lowest by the other methods. These calculations missed their check against measurements. ωB97M-V's barriers are 13 kJ/mol (17%) off on average for molecules in water, and order 49 of 53 clearly different pairs rightly, but its differences are about as far off as the measured ones are large. Against films' etch rates it's 27 kJ/mol (30%) off for Si, Ge and their compounds, and 44 (54%) too low for metals' oxides. It orders only 24 of 35 clear pairs of films rightly, and wrongly makes nitride faster than silica in dilute HF, and Ge slower than Si in H₂O₂."], "members": [{"member": "SiF₃–NHSiH₃", "ωB97M-V": 23.1, "PBE0-D3(BJ)": 27.1, "r²SCAN-D4": 20.7, "LC-ωPBE-D3(BJ)": 26.7, "CCSD(T)": 30.5, "ωB97M-V in C-PCM": 31.0}, {"member": "SiF₃–N(SiH₃)₂", "ωB97M-V": 31.8, "PBE0-D3(BJ)": 34.1, "r²SCAN-D4": 30.7, "LC-ωPBE-D3(BJ)": 33.7, "ωB97M-V in C-PCM": 41.7}], "agreement": {"margin": 4.0, "all methods": {"on_each_member's_sign": {"agree": 2, "disagree": 0}, "on_each_pair's_order": {"agree": 1, "disagree": 0}}, "PBE0-D3(BJ) against ωB97M-V": {"on_each_member's_sign": {"agree": 2, "disagree": 0}, "on_each_pair's_order": {"agree": 1, "disagree": 0}, "mean_difference": 3.15, "mean_absolute_difference_as_percent_of_the_mean_size": 11.5, "mean_absolute_difference_in_changes_between_members_as_percent_of_their_mean_size": 19.5}, "r²SCAN-D4 against ωB97M-V": {"on_each_member's_sign": {"agree": 2, "disagree": 0}, "on_each_pair's_order": {"agree": 1, "disagree": 0}, "mean_difference": -1.75, "mean_absolute_difference_as_percent_of_the_mean_size": 6.4, "mean_absolute_difference_in_changes_between_members_as_percent_of_their_mean_size": 14.9}, "LC-ωPBE-D3(BJ) against ωB97M-V": {"on_each_member's_sign": {"agree": 2, "disagree": 0}, "on_each_pair's_order": {"agree": 1, "disagree": 0}, "mean_difference": 2.75, "mean_absolute_difference_as_percent_of_the_mean_size": 10.0, "mean_absolute_difference_in_changes_between_members_as_percent_of_their_mean_size": 19.5}, "ωB97M-V in C-PCM against ωB97M-V": {"on_each_member's_sign": {"agree": 2, "disagree": 0}, "on_each_pair's_order": {"agree": 1, "disagree": 0}, "mean_difference": 8.9, "mean_absolute_difference_as_percent_of_the_mean_size": 32.4, "mean_absolute_difference_in_changes_between_members_as_percent_of_their_mean_size": 23.0}}}, {"quantity": "the free energy of the whole reaction with the neutral reagent, between separate molecules with no explicit water at 25 °C, in kJ/mol", "methods_and_checks": ["Each cluster is a free molecule, whose name gives the bond that breaks after a dash, or as atoms 1 and 2 of its SMILES, and one step's rate isn't a film's etch rate. The functionals' values are def2-TZVPD single points by PySCF 2.15.1, in SMD water unless another continuum is named, on B3LYP-D4's structures, which a learned potential proposed, and with B3LYP-D4's vibrations. Any CCSD(T) is Psi4 1.11's DLPNO, with MP2's correction to the basis limit and ωB97M-V's solvation. The separate reactants are the cluster alone, and the etchant with its waters, each at 1 mol/L but for water, which is pure.", "Against eight measured equilibria, ωB97M-V's net reactions are 28 kJ/mol (109%) too favourable for the four in which HF replaces a borate's OH, and 6 (47%) off on average for the rest."], "members": [{"member": "SiF₃–NHSiH₃", "ωB97M-V": -30.4, "PBE0-D3(BJ)": -28.5, "r²SCAN-D4": -34.3, "LC-ωPBE-D3(BJ)": -26.5, "CCSD(T)": -30.7, "ωB97M-V in C-PCM": -35.9}, {"member": "SiF₃–N(SiH₃)₂", "ωB97M-V": -38.2, "PBE0-D3(BJ)": -36.5, "r²SCAN-D4": -42.2, "LC-ωPBE-D3(BJ)": -33.6, "CCSD(T)": -39.1, "ωB97M-V in C-PCM": -42.2}], "agreement": {"margin": 4.0, "all methods": {"on_each_member's_sign": {"agree": 2, "disagree": 0}, "on_each_pair's_order": {"agree": 1, "disagree": 0}}, "PBE0-D3(BJ) against ωB97M-V": {"on_each_member's_sign": {"agree": 2, "disagree": 0}, "on_each_pair's_order": {"agree": 1, "disagree": 0}, "mean_difference": 1.8, "mean_absolute_difference_as_percent_of_the_mean_size": 5.2, "mean_absolute_difference_in_changes_between_members_as_percent_of_their_mean_size": 2.6}, "r²SCAN-D4 against ωB97M-V": {"on_each_member's_sign": {"agree": 2, "disagree": 0}, "on_each_pair's_order": {"agree": 1, "disagree": 0}, "mean_difference": -3.95, "mean_absolute_difference_as_percent_of_the_mean_size": 11.5, "mean_absolute_difference_in_changes_between_members_as_percent_of_their_mean_size": 1.3}, "LC-ωPBE-D3(BJ) against ωB97M-V": {"on_each_member's_sign": {"agree": 2, "disagree": 0}, "on_each_pair's_order": {"agree": 1, "disagree": 0}, "mean_difference": 4.25, "mean_absolute_difference_as_percent_of_the_mean_size": 12.4, "mean_absolute_difference_in_changes_between_members_as_percent_of_their_mean_size": 9.0}, "CCSD(T) against ωB97M-V": {"on_each_member's_sign": {"agree": 2, "disagree": 0}, "on_each_pair's_order": {"agree": 1, "disagree": 0}, "mean_difference": -0.6, "mean_absolute_difference_as_percent_of_the_mean_size": 1.7, "mean_absolute_difference_in_changes_between_members_as_percent_of_their_mean_size": 7.7}, "ωB97M-V in C-PCM against ωB97M-V": {"on_each_member's_sign": {"agree": 2, "disagree": 0}, "on_each_pair's_order": {"agree": 1, "disagree": 0}, "mean_difference": -4.75, "mean_absolute_difference_as_percent_of_the_mean_size": 13.8, "mean_absolute_difference_in_changes_between_members_as_percent_of_their_mean_size": 19.2}}}]}